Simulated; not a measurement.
{"formula": "Sc3NiPd2Al3", "space_group": "P-62m", "property": "optical response and colour of a metal", "method": {"name": "r²SCAN", "program": "dft", "known_error": "In our tests on 21 metals, its reflectance near 633 nm missed the measured one by 4 percentage points in the median, but by 19 to 28 in copper, TiN and AuAl₂, and in an earlier test by 38 in VN."}, "notes": ["The spectrum is that of independent particles, without local fields or spin–orbit coupling. The free electrons' damping isn't calculated, but taken as 0.1 eV. The transitions between bands are smeared by 0.1 eV, and their lifetimes, which would smooth peaks and dips, are left out.", "A reflectance is a flat surface's at normal incidence, and the colour is that of its mirror reflection in daylight. They and ε are means over polarisations. The film is free-standing and has that mean ε, and the sunlight is AM1.5G. The sphere is far smaller than the wavelength, and a value for a range is a mean over photon energy. The dip is the lowest clear local minimum from 390 to 750 nm, and its place is only rough.", "The lowest plasmon is taken as the first energy at which ε₁ rises through zero with an ε₂ under 2, or under 5 if that zero is sharp. The strongest peak of energy loss can lie far higher. Over 8 eV ε₁ often grazes zero, so the plasmon can be many eV wide, and another zero could have counted. Its energy hasn't been tested against measurement."], "values": {"unscreened_plasma_energy_of_free_electrons_eV": 4.49, "least_unscreened_plasma_energy_over_polarisations_eV": 3.73, "polarisation_of_plasmon_and_onset": "along c", "lowest_plasmon_eV": 13.52, "interband_onset_eV": null, "reflectance_percent": {"450 nm": 55, "550 nm": 52, "633 nm": 54, "650 nm": 54}, "permittivity_at_633_nm": {"ε1": -1.2, "ε2": 19}, "dip_in_reflectance": {"wavelength_nm": 540, "reflectance_percent": 51}, "interband_ε2": {"0.5 eV": 40, "0.75 eV": 30, "1 eV": 29, "1.25 eV": 25, "1.5 eV": 18, "2 eV": 18, "3 eV": 12, "5 eV": 7.4}, "plasmonic_quality_−ε1/ε2_at_633_nm": 0.06, "colour_CIELAB": {"L*": 78, "a*": 1, "b*": -2, "C*": 2}, "sunlight_absorbed_by_an_opaque_piece_percent": 41, "daylight_through_a_10_nm_film_percent": 24, "width_of_hyperbolic_range_eV": 0.0, "absorption_of_a_small_sphere_in_water_um2_per_um3": {"400 to 700 nm": 16, "700 to 1350 nm": 6.4}, "mean_interband_ε2_from_800_to_2500_nm": 28}, "structure": {"cell": {"a": 6.997, "c": 3.588}, "sites": [["Sc", "3f", 0.4048, 0, 0], ["Ni", "1a", 0, 0, 0], ["Pd", "2d", "1/3", "2/3", 0.5], ["Al", "3g", 0.76, 0, 0.5]], "relaxed_in": "r²SCAN", "starting_structure": "a calculated one from the Open Quantum Materials Database"}, "ground_state": {"method": "r²SCAN", "program": "dft", "energy_above_hull_meV_per_atom": 0, "magnetic_order": "none"}, "notes_on_the_results": {"notes": ["The free electrons' plasma energy is 4.49 eV (3.7 across c and 5.7 along c). The plasmon is given for light polarised along c, where the crystal conducts best. That polarisation's ε₁ first rises through zero at 1.39 eV, but with an ε₂ of 17 that is too damped to count as a plasmon. The lowest zero that is sharp, or has little loss, is the plasmon at 13.52 eV.", "For light polarised along c, the ε₂ of the transitions between bands is already over 1 at 0.3 eV, the lowest energy that is looked at, so no onset is given. A clear window, in which it stays under 1 just above the plasmon, is looked for only where the plasmon lies under 5 eV.", "At 633 nm, by axis, ε is 0.21 + 19i across c and −4.0 + 19i along c. Depending on the polarisation, it reflects 53% across c and 57% along c, a contrast of 4 points.", "The absorption of a small sphere of it in water has no strong, clear peak between 0.5 and 5 eV, but rises to 69 μm² per μm³ by 5 eV. The sphere's plasmon needs ε₁ near −3.5 and a small ε₂.", "From 3.89 eV to 4.29 eV, ε₁ is negative for one polarisation and positive for another, and that is the widest of several such stretches. But to count as hyperbolic it has to be larger in size than ε₂ in both, and no such range is 0.05 eV wide. Within that stretch it comes nearest at 4.16 eV, where ε is 0.64 + 9.0i across c and −3.5 + 11i along c."]}, "run_times": {"this_property": ["r²SCAN single point with independent-particle optics (9 atoms, 588 k-points, 127 bands, k·p interpolation between the k-points): 99 s on 4 vCPUs (AMD EPYC)."]}}